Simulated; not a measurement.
{"formula": "SrAg6Ge2", "space_group": "P4/mmm", "property": "optical response and colour of a metal", "method": {"name": "r²SCAN", "program": "dft", "known_error": "In our tests on 21 metals, its reflectance near 633 nm missed the measured one by 4 percentage points in the median, but by 19 to 28 in copper, TiN and AuAl₂, and in an earlier test by 38 in VN."}, "notes": ["The spectrum is that of independent particles, without local fields or spin–orbit coupling. The free electrons' damping isn't calculated, but taken as 0.1 eV. The transitions between bands are smeared by 0.1 eV, and their lifetimes, which would smooth peaks and dips, are left out.", "A reflectance is a flat surface's at normal incidence, and the colour is that of its mirror reflection in daylight. They and ε are means over polarisations. The film is free-standing and has that mean ε, and the sunlight is AM1.5G. The sphere is far smaller than the wavelength, and a value for a range is a mean over photon energy. The dip is the lowest clear local minimum from 390 to 750 nm, and its place is only rough.", "r²SCAN puts the filled d bands of Ag too high, so any transitions from them begin too low, in a true metal by some tenths of an eV.", "The lowest plasmon is taken as the first energy at which ε₁ rises through zero with an ε₂ under 2, or under 5 if that zero is sharp."], "structure": {"cell": {"a": 4.468, "c": 8.897}, "sites": [["Sr", "1a", 0, 0, 0], ["Ag", "1b", 0, 0, 0.5], ["Ag", "1d", 0.5, 0.5, 0.5], ["Ag", "4i", 0, 0.5, 0.2989], ["Ge", "2h", 0.5, 0.5, 0.14]], "relaxed_in": "r²SCAN", "starting_structure": "a calculated one from the Alexandria database"}, "values": {"unscreened_plasma_energy_of_free_electrons_eV": 5.33, "polarisation_of_plasmon_and_onset": "none, as they are those of the mean ε", "lowest_plasmon_eV": null, "interband_onset_eV": null, "reflectance_percent": {"450 nm": 59, "550 nm": 59, "633 nm": 60, "650 nm": 60}, "permittivity_at_633_nm": {"ε1": -7.1, "ε2": 15}, "dip_in_reflectance": {"wavelength_nm": 570, "reflectance_percent": 58}, "interband_ε2": {"0.5 eV": 37, "0.75 eV": 35, "1 eV": 31, "1.25 eV": 24, "1.5 eV": 19, "2 eV": 14, "3 eV": 7.2, "5 eV": 4.6}, "plasmonic_quality_−ε1/ε2_at_633_nm": 0.47, "colour_CIELAB": {"L*": 82, "a*": -3, "b*": 0, "C*": 3}, "sunlight_absorbed_by_an_opaque_piece_percent": 36, "daylight_through_a_10_nm_film_percent": 29, "width_of_hyperbolic_range_eV": 0.0, "absorption_of_a_small_sphere_in_water_um2_per_um3": {"400 to 700 nm": 20, "700 to 1350 nm": 6.9}, "mean_interband_ε2_from_800_to_2500_nm": 29}, "ground_state": {"method": "r²SCAN", "program": "dft", "energy_above_hull_meV_per_atom": 29, "magnetic_order": "none"}, "notes_on_the_results": {"notes": ["The free electrons' plasma energy is 5.33 eV (5.3 across c and 5.4 along c). The mean ε₁ first rises through zero at 8.17 eV, but with an ε₂ of 2.3 that is too damped to count as a plasmon. With such a loss a zero counts only if its width is under a fifth of its energy, and this one's width is more than that energy. The mean ε has no plasmon up to 22 eV.", "Up to 8 eV, the mean ε₂ of the transitions between bands has a local peak of 7.5 at 3.9 eV. It is already over 1 at 0.3 eV, the lowest energy that is looked at, so no onset is given.", "At 633 nm, by axis, ε is −0.88 + 16i across c and −20 + 14i along c. Depending on the polarisation, it reflects 51% across c and 79% along c, a contrast of 28 points.", "Between 0.5 and 5 eV, a small sphere of it in water absorbs with its most prominent peak at 3.60 eV, where its cross-section for each volume is 72 μm² per μm³ and ε is −3.3 + 2.8i for the polarisation that absorbs most. By 5 eV that cross-section has risen further, to 100. The sphere's plasmon needs ε₁ near −3.5 and a small ε₂.", "From 7.44 eV to 8 eV, the highest that is looked at, ε₁ is negative for one polarisation and positive for another, and that is the widest of several such stretches. But to count as hyperbolic it has to be larger in size than ε₂ in both, and no such range is 0.05 eV wide. Within that stretch it comes nearest at 7.54 eV, where ε is −0.18 + 2.5i across c and 0.16 + 2.2i along c."]}, "run_times": {"this_property": ["r²SCAN single point with independent-particle optics (9 atoms, 384 k-points, 192-point k-mesh for the optics, 136 bands, k·p interpolation between the k-points): 71 s on 4 vCPUs (AMD EPYC)."]}}